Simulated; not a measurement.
{"formula": "LiCa2ScSe4", "space_group": "P2/m", "property": "band gap", "method": {"name": "HSE06, without phonons or spin–orbit coupling, but for the values that name the coupling", "program": "dft", "known_error": "In our tests on 150 semiconductors to which it gave 1 to 4 eV, HSE06 missed the measured gap by 0.3 eV on average, and was up to about 1 eV too narrow in ionic ones."}, "notes": ["The change that spin–orbit coupling makes to the gap is from HSE06 made self-consistent with it.", "In our tests on 16 gaps under 4 eV, HSE06 with the coupling was 0.2 eV narrower than measured on average, and it can be 1 eV narrower in an ionic crystal."], "values": {"band_gap_eV": 1.81, "gap_type": "direct", "valence_top_at": "Γ", "conduction_bottom_at": "Γ", "least_direct_gap_eV": 1.81, "band_gap_with_spin_orbit_eV": 1.67, "least_direct_gap_with_spin_orbit_eV": 1.67}, "structure": {"cell": {"a": 6.939, "b": 4.046, "c": 6.975, "beta": 108.62}, "sites": [["Li", "1a", 0, 0, 0], ["Ca", "1e", 0.5, 0.5, 0], ["Ca", "1g", 0.5, 0, 0.5], ["Sc", "1f", 0, 0.5, 0.5], ["Se", "2m", 0.2281, 0, 0.7398], ["Se", "2n", 0.2327, 0.5, 0.2539]], "relaxed_in": "r²SCAN", "starting_structure": "a calculated one from the Alexandria database"}, "ground_state": {"method": "r²SCAN", "program": "dft", "energy_above_hull_meV_per_atom": 58, "band_gap_eV": 1.27, "magnetic_order": "none"}, "run_times": {"this_property": ["HSE06 single point with band energies, 2 runs (8 atoms, bands at 3 k-points): 8 s (54 k-points) and 10 s (80 k-points) on 16 vCPUs (AMD EPYC).", "r²SCAN+SOC single point with band energies (8 atoms, 32 k-points, with a search for the band edges over many further k-points): 10 s on 16 vCPUs (Intel Xeon).", "HSE06+SOC single point (8 atoms, 54 k-points): 38 s on 16 vCPUs (AMD EPYC).", "Together these used 18 vCPU-minutes."]}}